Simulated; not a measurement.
{"formula": "NdB2C2", "space_group": "P4/mbm", "property": "relaxed structure and formation energy", "method": {"name": "r²SCAN", "program": "our DFT code", "known_error": "On compounds of trivalent lanthanides with 4f in the core in our tests, it missed measured volumes by 1.5% and five formation enthalpies by 0.1 eV per atom on average. Its competing phases and elements may have used any of our builds. Put on one zero, their energies agreed within 0.13 meV per atom in nine of ten, but about one magnetic run in fifty ended in another state."}, "notes": ["A learned potential took the relaxation's first steps, and DFT finished it. No distortion of lower symmetry was looked for, except any that an order of spins or orbitals brings, so the crystal may be unstable against one.", "The hull is built from a list of measured and predicted phases of these elements, in the same method. Most of those were relaxed by a learned potential and then loosely by DFT, which in a few left the potential's cell as it was.", "The states at the Fermi level are averaged over about 0.1 eV.", "The formation energy is relative to double hcp Nd, α-rhombohedral B and graphite.", "Nd is calculated as trivalent, with its 4f electrons held in the core, so their moment and levels are left out. Its PAW file is pslibrary's, regenerated with an added f projector that was set by agreement with VASP.", "Holding 4f in the core leaves false steps in formation energy from one lanthanide to the next. The energy above the hull mostly cancels these steps. A frozen 4f shell overstates the lanthanides' contraction."], "values": {"formation_energy_eV_per_atom": -0.504, "energy_above_hull_meV_per_atom": 0, "band_gap_eV": 0.0, "states_at_fermi_level_per_eV_per_atom": 0.19, "unenhanced_sommerfeld_coefficient_mJ_per_K2_per_mol_of_atoms": 0.45, "density_g_per_cm3": 5.68, "volume_Å3_per_atom": 11.1, "magnetic_order_without_4f_moments": "none", "dimensions_of_bonding": 3, "is_polar": false, "nearest_neighbours_Å": {"B–C": 1.53, "Nd–C": 2.78}, "neighbours": {"Nd": "8 C at 2.78 Å and 8 B at 2.83 Å", "B": "3 C (1 at 1.53 and 2 at 1.61 Å), 1 B at 2.10 Å and 4 Nd at 2.83 Å", "C": "3 B (1 at 1.53 and 2 at 1.61 Å) and 4 Nd at 2.78 Å"}, "shortest_distances_of_other_pairs_Å": {"Nd–Nd": 3.8}, "lowest_mixture_of_other_formulas": [{"formula": "NdB2C", "space_group": "R-3m", "share_of_atoms": 0.8, "formation_energy_eV_per_atom": -0.506, "structure_is_by_analogy": true}, {"formula": "C", "share_of_atoms": 0.2}], "energy_above_that_mixture_meV_per_atom": -99}, "measured": ["Measured at an unlisted temperature: a = 5.381 Å and c = 3.766 Å (Onimaru et al., Journal of the Physical Society of Japan 68, 2287, 1999; COD 1521692). The relaxed volume is 1.8% larger. In the measured cell, the relaxed fractional coordinates put every atom within 0.01 Å of its measured place.", "Measured: volume 10.91 Å³/atom (diffraction)."], "structure": {"cell": {"a": 5.379, "c": 3.835}, "sites": [["Nd", "2a", 0, 0, 0], ["B", "4h", 0.1378, 0.6378, 0.5], ["C", "4h", 0.3391, 0.8391, 0.5]], "relaxed_in": "r²SCAN", "before_relaxation": {"source": "a measured one from the Crystallography Open Database", "space_group": "P4/mbm", "cell": {"a": 5.381, "c": 3.766}, "sites": [["Nd", "2a", 0, 0, 0], ["B", "4h", 0.139, 0.639, 0.5], ["C", "4h", 0.339, 0.839, 0.5]]}}, "notes_on_the_results": {"notes": ["Through its 8 C, Nd shares faces with 2 Nd, edges with 4 Nd and 8 B, and corners with 8 Nd and 8 B. Through its 3 C, B shares edges with 4 Nd and 1 B, and corners with 4 Nd and 4 B (B–C–B 139°).", "Learned potentials relaxed some other structures of this formula and put them higher, and DFT didn't calculate them. The nearest is in space group P4_2/mmc, and is estimated to lie about 140 meV per atom higher.", "The relaxed crystal is itself among the listed phases, one from the Materials Project, and the Materials Project or the COD lists a sample in its space group.", "No moments survive from a start with parallel spins.", "Its electrons could fill whole bands, but these overlap the next by at least 1.88 eV."]}, "run_times": {"relaxation_and_ground_state": ["Our DFT code, r²SCAN single point, 4 runs (10 atoms): from 6 s (300 k-points, light settings) to 7 s (300 k-points, spin-polarised, light settings) on 4 vCPUs (AMD EPYC), summing to 27 s.", "Our DFT code, r²SCAN relaxation (10 atoms, 350 k-points, 6 steps): 8 s on 4 vCPUs (AMD EPYC).", "Our DFT code, r²SCAN single point with band energies (10 atoms, 384 k-points, bands at 198 k-points): 10 s on 16 vCPUs (Intel Xeon).", "Together these used 5.0 vCPU-minutes."]}}